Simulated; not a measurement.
{"formula": "Ca2IrCu", "space_group": "P4/mmm", "property": "electric field gradients and quadrupole couplings", "method": {"name": "r²SCAN", "program": "dft", "known_error": "These runs use's own PAW data, which differ from the ground state's."}, "notes": ["The gradients are for atoms at rest. Vzz is the tensor's principal value of largest size. A coupling is the size of eQVzz/h, for the isotope's tabulated quadrupole moment Q (Stone, IAEA, INDC(NDS)-0833, 2021).", "Spin–orbit coupling is left out, which can move the gradients at and beside Ir. In our tests it moved some heavy elements' by next to nothing, and Bi's in Bi₂Se₃ by over half."], "caution": "Some of these results are doubtful; see the notes after them.", "values": {"sites": {"Ca": {"Vzz_1e21_V_per_m2": -0.4, "asymmetry": 0.0, "isotope": "43Ca", "quadrupole_coupling_size_MHz": 0.397, "highest_NQR_line_MHz": 0.085}, "Ir": {"Vzz_1e21_V_per_m2": 13.4, "asymmetry": 0.0, "Vzz_axis": "along c", "isotope": "191Ir", "quadrupole_coupling_size_MHz": 263, "highest_NQR_line_MHz": 132}, "Cu": {"Vzz_1e21_V_per_m2": -0.15, "asymmetry": 0.0, "isotope": "63Cu", "quadrupole_coupling_size_MHz": 0.816, "highest_NQR_line_MHz": 0.408}}}, "structure": {"cell": {"a": 3.386, "c": 7.224}, "sites": [["Ca", "2g", 0, 0, 0.2332], ["Ir", "1c", 0.5, 0.5, 0], ["Cu", "1d", 0.5, 0.5, 0.5]], "relaxed_in": "r²SCAN", "starting_structure": "a guess, made by putting other elements into a known structure and scaling its cell"}, "ground_state": {"method": "r²SCAN", "program": "dft", "energy_above_hull_meV_per_atom": 194, "magnetic_order": "none"}, "notes_on_the_results": {"notes": ["By Löwdin's projections in the DFT code, Ir's d orbitals hold 8.29 electrons, and dxy + dx²−y² − (dxz + dyz)/2 − dz² is −0.10, with z along the axis of Vzz. These counts move charge from anions to cations, so they compare only between sites with like neighbours, and to about 0.03 electron. A positive imbalance makes Vzz more positive, but uneven p orbitals, which aren't counted, often outweigh it.", "The gradient at Ir is less sure than the known error says.", "At Ca and Cu, a coarser mesh of k-points may change the gradient by up to a quarter, or by 0.04 × 10²¹ V/m² where it is small."]}, "run_times": {"this_property": ["r²SCAN single point with electric field gradients (4 atoms, 11,638 k-points): 1.8 min on 4 vCPUs (Intel Xeon).", "r²SCAN single point with electric field gradients on a coarser k-mesh as a check (4 atoms, 4,624 k-points): 18 s on 4 vCPUs (Intel Xeon).", "r²SCAN single point (4 atoms, 2,560 k-points): 23 s on 4 vCPUs (AMD EPYC).", "Together these used 9.7 vCPU-minutes."]}}